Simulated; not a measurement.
{"formula": "PtHg", "space_group": "P4/mmm", "property": "relaxed structure and ground state", "method": {"name": "rVV10", "program": "VASP 6.6.1", "in_general": "The crystal is relaxed with density functional theory in VASP, a plane-wave PAW code, using rVV10, a nonlocal van der Waals functional, with spin. DFT starts from a learned potential's guess (PET-MAD or PET-OMat) where that lies near the starting structure, and from the starting structure too where the guess goes far. A few collinear magnetic orders are tried wherever a moment survives, and the relaxation keeps the starting symmetry unless such an order lowers it. All this is at 0 K, for perfectly ordered crystals, without zero-point energy, spin–orbit coupling or a Hubbard U. VASP gives the energies, forces and stresses, and our own optimiser moves the atoms and the cell, with the stress corrected for the finite cutoff."}, "structure": {"cell": {"a": 3.06, "c": 3.996}, "sites": [["Pt", "1a", 0, 0, 0], ["Hg", "1d", 0.5, 0.5, 0.5]], "relaxed_in": "rVV10", "starting_structure": "a measured one from the Crystallography Open Database", "before_relaxation": {"space_group": "P4/mmm", "cell": {"a": 2.971, "c": 3.825}, "sites": [["Pt", "1a", 0, 0, 0], ["Hg", "1d", 0.5, 0.5, 0.5]]}}, "values": {"volume_Å3_per_atom": 18.71, "density_g_per_cm3": 17.56, "formation_energy_eV_per_atom": 0.052, "band_gap_eV": 0.0, "magnetic_order": "none"}, "measured": ["Measured at an unlisted temperature: a = 2.971 Å and c = 3.825 Å (Monatshefte für Chemie 84, 692, 1953; COD 1523215). The relaxed volume is 10.8% larger."], "notes_on_the_results": {"notes": ["Relaxed PtHg: space group P4/mmm, 2 atoms in the primitive cell, 18.71 Å³ per atom, 17.56 g/cm³", "Neighbours: Pt has 8 Hg at 2.95 Å and 4 Pt at 3.06 Å [cuboctahedron]. Hg has 8 Pt at 2.95 Å and 4 Hg at 3.06 Å [cuboctahedron].", "Formation energy: 0.052 eV per atom, from fcc Pt (space group Fm-3m) and bcc Hg (space group Im-3m; rVV10 puts this form 18 meV per atom lower than α-Hg).", "Magnetism: no moments. No lower state came from starting with parallel spins.", "Band gap (rVV10): none, so it is a metal. The density of states at the Fermi level, averaged over about 0.1 eV, is 0.29 per eV per atom."]}, "run_times": {"this_calculation": ["VASP, rVV10 single point, 3 runs (2 atoms, light settings): from 16 s (150 k-points, spin-polarised) to 25 s (1,134 k-points, spin-polarised) on 16 vCPUs, summing to 61 s.", "The learned potential PET-OMat, finite-difference Hessian to precondition DFT's relaxation, 2 runs (2 atoms): 7 to 10 s each on 4 vCPUs (Intel Xeon).", "VASP, rVV10 relaxation, 2 runs (2 atoms, 3 steps): 52 s (1,134 k-points) and 2.2 min (2,880 k-points) on 16 vCPUs.", "VASP, rVV10 single point with band energies (2 atoms, 1,134 k-points, bands at 258 k-points): 35 s on 16 vCPUs (Intel Xeon).", "Together these used 77 vCPU-minutes."]}}